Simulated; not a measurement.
{"formula": "Ca2LaSbO6", "space_group": "R-3", "property": "band gap under pressure", "method": {"name": "r²SCAN, from cells of slightly less and more volume with the shape and atoms relaxed, at 0 K", "program": "dft", "known_error": "In our tests of r²SCAN on nine mostly stiff crystals without moments, the gap's dE/d ln V was on average 1.0 eV from the measured one and its dE/dP 7 meV per GPa, though a soft crystal's error per GPa can be many times that."}, "notes": ["The slopes leave out spin–orbit coupling, which can change them.", "The remaining notes are on the crystal's structure and ground state.", "The gap in r²SCAN is typically 20 to 30% too narrow, by our tests."], "structure": {"cell": {"a": 5.932, "c": 14.24}, "sites": [["Ca", "6c", 0, 0, 0.2784], ["La", "3a", 0, 0, 0], ["Sb", "3b", 0, 0, 0.5], ["O", "18f", 0.0506, 0.4099, 0.2504]], "relaxed_in": "r²SCAN", "starting_structure": "a guess, made by putting other elements into a structure that a learned potential had relaxed, and scaling its cell"}, "values": {"gap_slope_with_pressure_meV_per_GPa": 60.3, "gap_slope_with_log_volume_eV": -7.63, "least_direct_gap_slope_with_log_volume_eV": -8.52, "hydrostatic_bulk_modulus_GPa": 127}, "ground_state": {"method": "r²SCAN", "program": "dft", "energy_above_hull_meV_per_atom": 83, "band_gap_eV": 4.64, "band_gap_with_spin_orbit_eV": 4.64, "magnetic_order": "none"}, "notes_on_the_results": {"notes": ["With 2% less and more volume (steps of 0.02 in ln V), and the shape and atoms relaxed, the pressure changes by +2.64 and −2.42 GPa, which is a bulk modulus of 127 GPa. Each 1% of volume changes a by 0.27% and c by 0.45%.", "The r²SCAN gap changes by +148 meV when squeezed and by −157 meV when stretched, so dE/d ln V is −7.63 eV and dE/dP is 60.3 meV per GPa.", "The least direct gap changes by +166 meV when squeezed and by −175 meV when stretched, so its dE/d ln V is −8.52 eV and its dE/dP is 67.3 meV per GPa.", "The remaining notes are on the crystal's structure and ground state.", "The crystal lies 83 meV per atom above another structure of this formula, one from the Materials Project in space group Pc."]}, "run_times": {"this_property": ["r²SCAN relaxation in a fixed cell, 5 runs (10 atoms, 7×7×7 k-mesh): from 10 s (1 step) to 20 s (4 steps) on 16 vCPUs (Intel Xeon), summing to 63 s.", "r²SCAN single point with band energies, 3 runs (10 atoms, 4×4×4 k-mesh, bands at 45 k-points): 17 to 18 s each on 4 vCPUs (Intel Xeon), summing to 53 s.", "Together these used 20 vCPU-minutes."]}}